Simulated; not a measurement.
{"formula": "CuAuGa2Se4", "space_group": "I-42m", "property": "Bader charges", "method": {"name": "r²SCAN, with Bader's analysis of the density", "program": "our DFT code", "known_error": "In our tests on over 100 crystals, our DFT code's and VASP's mean charges of an element differed by 0.01 e in the median, and by about 0.3 e at most, in perchlorates, where our DFT code's match a calculation with all the electrons."}, "notes": ["A Bader charge is not an oxidation state: in a salt it's usually smaller, and in an alloy it also counts how the atoms share the space.", "Our own script averages the atoms' charges, and gives any maximum of the density on a bond between two like atoms of a non-metal or metalloid to those atoms.", "Electrons between the atoms, as in an electride, count as an atom's unless the density has a maximum there.", "The values leave out spin–orbit coupling.", "The remaining notes are on the crystal's structure and ground state.", "r²SCAN puts Cu's and Ag's filled d levels too high, so such a compound's gap is typically 0.6 to 1.1 eV too narrow, and can close."], "values": {"mean_charges_e": {"Cu": 0.43, "Au": 0.01, "Ga": 1.06, "Se": -0.64}, "mean_basin_volumes_Å3": {"Cu": 15.2, "Au": 26.4, "Ga": 15.2, "Se": 28.3}}, "structure": {"cell": {"a": 5.638, "c": 11.652}, "sites": [["Cu", "2a", 0, 0, 0], ["Au", "2b", 0, 0, 0.5], ["Ga", "4d", 0, 0.5, 0.25], ["Se", "8i", 0.2357, 0.2357, 0.1278]], "relaxed_in": "r²SCAN", "starting_structure": "a calculated one from the Alexandria database"}, "ground_state": {"method": "r²SCAN", "program": "our DFT code", "energy_above_hull_meV_per_atom": 68, "magnetic_order": "none"}, "run_times": {"this_property": ["Our DFT code, r²SCAN single point with Bader charges (8 atoms, 600 k-points): 37 s on 4 vCPUs (AMD EPYC)."]}}